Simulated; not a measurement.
{"subject": "A step of wet etching: the Ge–Se bond of GeH₂(OH)–SeGeH₃, attacked in water by HCl, with 3 further water molecules", "context": "The cluster is a free molecule that stands for one site of GeSe, with no lattice to hold it. The etchant is met in hydrochloric acid and the SC-2 clean. Clusters and etchants are crossed systematically, so this needn't be a workable etch, and one step's rate isn't a film's etch rate.", "cluster_smiles": "[OH][GeH2:1][Se:2][GeH3]", "etchant_smiles": "[ClH:3]", "numbered_atoms": "1 is the centre, 2 leaves it, and 3 or an atom like it attacks. Protons on N, O, S and halogens are free to move, so the names are of the starting forms.", "total_charge": 0, "method": {"search": "A learned potential (OrbMol-v2), with a correction for the solvent that we fitted to DFT, searched at random for the complexes, intermediates and saddles, with protons passing directly or by way of the other molecules. It kept only paths on which the named etchant breaks the named bond, though a water may bind the centre too, and which leave the cluster's other bonds whole. So an attack by another of the molecules, on another bond or on a capping group may be faster. Most of that search ran on a quicker network that we taught to copy the potential, which then refined the lowest. All structures are closed shells, so no path by way of radicals, or of the solid's own electrons and holes, was searched.", "structures_and_vibrations": "B3LYP-D4 in PySCF, in a C-PCM continuum of water with SMD's radii (but at least 2 Å for metals), then converged the lowest candidates, followed each saddle downhill to both its ends by relaxations in short steps, and gave the vibrations, by differences of its forces. Its basis is def2-SVP on H to F, and def2-TZVP on heavier atoms without the main groups' f functions, with diffuse functions on N, chalcogens and halogens. Every structure, vibration and energy here is from DFT or beyond. ", "energies": "Final energies are single points by PySCF, in the def2-TZVPD basis with density fitting, in SMD's continuum of water at 25 °C, with SMD18's radii for Br and I and at least 2 Å for each metal. Elements past Kr have def2's scalar-relativistic core potentials, and there is no other relativity, no spin–orbit coupling and no counterpoise correction. The second continuum is C-PCM, with 1.2 times the van der Waals radii (1.32 Å for H, and at least 2.4 Å for metals) and no surface tensions. The values in a vacuum are on the same structures. There most ions with two or more negative charges don't bind their last electrons, which only the basis holds in. CCSD(T) is a composite estimate of its basis limit in a vacuum, with ωB97M-V's solvation energy added: Hartree–Fock in quadruple zeta, MP2's correlation extrapolated from triple and quadruple zeta (both by PySCF), and Psi4's DLPNO-CCSD(T) less its local MP2 in triple zeta, with its normal cut-offs, but for a tight one on pairs and looser ones on triples. The bases are jun-cc-pV(n+d)Z for H, B to F and Al to Cl, cc-pwCVnZ for the d block, and aug-cc-pwCVnZ less its highest diffuse shell for the heavier p block, with core potentials from Cu on. The d block's outer cores and the heavier p block's d shells are correlated, and other cores are frozen. On 14 small reactions of ours, the local approximation was 0.014 eV (0.6% of their mean size) from canonical CCSD(T) on average, and at most 0.04 eV (3%), and bound every complex a little too weakly.", "charges_and_bond_orders": "Charges, Wiberg's bond orders (both in intrinsic atomic orbitals) and frontier levels are ωB97M-V's in SMD. Atoms are numbered by their lines in that point's own structure, and angles are in degrees.", "free_energies": "A free energy adds to each method's energy the zero-point and thermal terms of a rigid rotor and harmonic oscillator, with Grimme's free-rotor entropy for soft modes, at 1 mol/L. Each state is the lowest arrangement that was found for it, with no symmetry number or entropy of conformers, so values are for one bond. Changes of conformer and of hydrogen bonds, the moves of protons away from an intermediate's centre or within the reactants' and products' complexes, and a metal's uptake of water are all taken to be fast.", "barriers_and_rates": "The barrier is the largest rise in free energy along the path, from the separate reactants, their complex, or any intermediate that is reached before that rise's top. B3LYP-D4, with estimated thermal terms, judges which minima off the path are so reached. But where such a minimum seemed deep enough to raise the barrier, and its way in lay within about 30 kJ/mol of that top, ωB97M-V at 25 °C settles it for all methods. Every method's barrier is along the path that is lowest by ωB97M-V, which needn't be its own lowest. Rates are Eyring's, with no tunnelling or recrossing. The continuum is that of pure water at 25 °C at every temperature, which is a rough stand-in for a hot or concentrated bath, and its own entropy is counted in the energy. Bringing molecules together costs a gas's entropy here, so a barrier from the separate reactants probably grows too fast with temperature, by roughly 15 kJ/mol in 100 K, and these rates give no reliable activation energy."}, "known_errors": "These calculations missed their check against measurements, in every method. On 31 measured rates of molecules in water, ωB97M-V's barriers are 13 kJ/mol (17%) off on average, which is over a hundredfold in rate. It orders 49 of 53 clearly different pairs of molecules' rates rightly, but its differences are about as far off as the measured ones are large. Against 19 etch rates of Si, Ge and their compounds, each taken as one site's barrier, it's 27 kJ/mol (30%) off, and orders only 16 of 21 clear pairs rightly, so it doesn't predict selectivities. Its 22 activation energies are 30 kJ/mol (51%) too low on average. No molecule tested an oxidation, fluoride's attack on Si, or any bond of Si or Ge but Si–O, and nothing tested HfO₂, ZrO₂, a low-k film or any III–V compound but AlN. In our own tests, three new searches in place of the one, with an earlier and less thorough way of following them up, moved 102 barriers by 4 kJ/mol (6%) on average, 13 of them by over 10, and by at most 26. Converging and vibrating the structures again in a triple-zeta basis on every atom moved 21 smaller cases' barriers by 1.2 kJ/mol (1.4%) on average, and by at most 4. The forces leave out the grid's response. Adding it, on a finer grid, moved 34 structures' free energies by 0.3 kJ/mol on average (0.4% of a typical barrier), and by at most 3.", "separate_reactants": {"about": "The zero of every level is the cluster alone at 1 mol/L, and the etchant together with its waters at 1 mol/L, each in the continuum. That leaves out the coming together of Cl⁻ and H₃O⁺ from a dilute bath, whose free energy is +22 kJ/mol by ωB97M-V at 1 mol/L, from three waters round each.", "cluster": {"centre": "Ge2", "centre's_charge": 0.85, "centre's_neighbours": [{"atoms": "Ge2–Se3", "group": "Se(Ge), which leaves", "length_ang": 2.374, "bond_order": 0.98, "charge": -0.39}, {"atoms": "Ge2–O1", "group": "OH", "length_ang": 1.82, "bond_order": 0.74, "charge": -0.89, "hydrogen_bonds_accepted": 0, "angle_from_the_leaving_atom": 110}, {"atoms": "Ge2–H6", "group": "H", "length_ang": 1.532, "bond_order": 0.93, "charge": -0.09, "angle_from_the_leaving_atom": 112}, {"atoms": "Ge2–H7", "group": "H", "length_ang": 1.536, "bond_order": 0.92, "charge": -0.09, "angle_from_the_leaving_atom": 107}], "highest_filled_eV": -8.962, "lowest_empty_eV": 0.893}, "etchant_with_its_waters": {"molecules": "Cl⁻ + H₃O⁺ + 2 H₂O", "highest_filled_eV": -9.665}}, "mechanism": "associative: the centre takes a new group, and the bond breaks afterwards", "lowest_path_found": [{"point": "the reactants' complex", "molecules": "Ge₂SeH₆O + Cl⁻ + H₃O⁺ + 2 H₂O", "free_energy_at_25_C_kJ_per_mol": {"ωB97M-V": 12.8, "PBE0-D3(BJ)": 7.8, "r²SCAN-D4": 11.3, "LC-ωPBE-D3(BJ)": 11.3, "ωB97M-V in C-PCM": 12.8}, "energy_without_thermal_terms_by_ωB97M-V_kJ_per_mol": -44.6, "centre": "Ge2", "centre's_charge": 0.84, "centre's_neighbours": [{"atoms": "Ge2–Se3", "group": "Se(Ge), which leaves", "length_ang": 2.377, "bond_order": 0.97, "charge": -0.35}, {"atoms": "Ge2–O1", "group": "OH", "length_ang": 1.827, "bond_order": 0.71, "charge": -0.82, "hydrogen_bonds_accepted": 1, "angle_from_the_leaving_atom": 111}, {"atoms": "Ge2–H10", "group": "H", "length_ang": 1.533, "bond_order": 0.92, "charge": -0.09, "angle_from_the_leaving_atom": 111}, {"atoms": "Ge2–H11", "group": "H", "length_ang": 1.531, "bond_order": 0.94, "charge": -0.07, "angle_from_the_leaving_atom": 107}]}, {"point": "held point 1", "what": "No lower saddle was found for this part, in which Ge2–Cl5 forms. In its place this is the structure relaxed with Ge2–Cl5 held apart, from which DFT falls to the bonded side when it's let go.", "force_left_on_that_bond_eV_per_ang": 0.08, "free_energy_at_25_C_kJ_per_mol": {"ωB97M-V": 47.0, "PBE0-D3(BJ)": 48.8, "r²SCAN-D4": 54.2, "LC-ωPBE-D3(BJ)": 46.6, "ωB97M-V in C-PCM": 41.0}, "energy_without_thermal_terms_by_ωB97M-V_kJ_per_mol": 0.2, "centre": "Ge2", "centre's_charge": 0.83, "centre's_neighbours": [{"atoms": "Ge2–Se3", "group": "Se(Ge), which leaves", "length_ang": 2.377, "bond_order": 0.97, "charge": -0.34}, {"atoms": "Ge2–O1", "group": "OH", "length_ang": 1.848, "bond_order": 0.67, "charge": -0.81, "hydrogen_bonds_accepted": 1, "angle_from_the_leaving_atom": 109}, {"atoms": "Ge2–Cl5", "group": "Cl", "length_ang": 3.817, "bond_order": 0.04, "charge": -0.97, "hydrogen_bonds_accepted": 0, "angle_from_the_leaving_atom": 85}, {"atoms": "Ge2–H10", "group": "H", "length_ang": 1.526, "bond_order": 0.94, "charge": -0.07, "angle_from_the_leaving_atom": 110}, {"atoms": "Ge2–H11", "group": "H", "length_ang": 1.531, "bond_order": 0.92, "charge": -0.08, "angle_from_the_leaving_atom": 112}], "other_imaginary_modes_counted_as_real_per_cm": ["12i"]}, {"point": "intermediate 1", "what": "an adduct", "molecules": "Ge₂SeH₆OCl⁻ + H₃O⁺ + 2 H₂O", "free_energy_at_25_C_kJ_per_mol": {"ωB97M-V": 37.9, "PBE0-D3(BJ)": 38.1, "r²SCAN-D4": 41.6, "LC-ωPBE-D3(BJ)": 38.8, "ωB97M-V in C-PCM": 35.8}, "energy_without_thermal_terms_by_ωB97M-V_kJ_per_mol": -12.1, "centre": "Ge2", "centre's_charge": 0.78, "centre's_neighbours": [{"atoms": "Ge2–Se3", "group": "Se(Ge), which leaves", "length_ang": 2.395, "bond_order": 0.94, "charge": -0.35}, {"atoms": "Ge2–O1", "group": "OH", "length_ang": 1.915, "bond_order": 0.56, "charge": -0.81, "hydrogen_bonds_accepted": 1, "angle_from_the_leaving_atom": 103}, {"atoms": "Ge2–Cl5", "group": "Cl", "length_ang": 2.793, "bond_order": 0.27, "charge": -0.8, "hydrogen_bonds_accepted": 0, "angle_from_the_leaving_atom": 83}, {"atoms": "Ge2–H10", "group": "H", "length_ang": 1.525, "bond_order": 0.92, "charge": -0.09, "angle_from_the_leaving_atom": 115}, {"atoms": "Ge2–H11", "group": "H", "length_ang": 1.527, "bond_order": 0.92, "charge": -0.08, "angle_from_the_leaving_atom": 115}]}, {"point": "saddle 1", "what": "Between the two ends of its descents, Ge2–Se3 breaks.", "unstable_mode_per_cm": "46i", "that_mode_mostly_changes": ["Ge2–Se3"], "free_energy_at_25_C_kJ_per_mol": {"ωB97M-V": 57.3, "PBE0-D3(BJ)": 55.8, "r²SCAN-D4": 58.8, "LC-ωPBE-D3(BJ)": 56.1, "ωB97M-V in C-PCM": 67.5}, "energy_without_thermal_terms_by_ωB97M-V_kJ_per_mol": 0.6, "centre": "Ge2", "centre's_charge": 1.0, "centre's_neighbours": [{"atoms": "Ge2–Se3", "group": "Se(Ge), which leaves", "length_ang": 3.717, "bond_order": 0.06, "charge": -0.82}, {"atoms": "Ge2–O1", "group": "OH", "length_ang": 1.815, "bond_order": 0.72, "charge": -0.84, "hydrogen_bonds_accepted": 1, "angle_from_the_leaving_atom": 66}, {"atoms": "Ge2–Cl5", "group": "Cl", "length_ang": 2.205, "bond_order": 0.84, "charge": -0.39, "hydrogen_bonds_accepted": 0, "angle_from_the_leaving_atom": 166}, {"atoms": "Ge2–H10", "group": "H", "length_ang": 1.526, "bond_order": 0.91, "charge": -0.07, "angle_from_the_leaving_atom": 79}, {"atoms": "Ge2–H11", "group": "H", "length_ang": 1.526, "bond_order": 0.9, "charge": -0.09, "angle_from_the_leaving_atom": 81}], "other_imaginary_modes_counted_as_real_per_cm": ["25i"]}, {"point": "the products' complex", "molecules": "GeH₃OCl + GeSeH₄ + 3 H₂O", "free_energy_at_25_C_kJ_per_mol": {"ωB97M-V": 25.5, "PBE0-D3(BJ)": 33.9, "r²SCAN-D4": 35.2, "LC-ωPBE-D3(BJ)": 25.3, "ωB97M-V in C-PCM": 30.5}, "energy_without_thermal_terms_by_ωB97M-V_kJ_per_mol": -16.3, "centre": "Ge2", "centre's_charge": 1.01, "centre's_neighbours": [{"atoms": "Ge2–Se3", "group": "SeH(Ge), which leaves", "length_ang": 4.507, "bond_order": 0, "charge": -0.24}, {"atoms": "Ge2–O1", "group": "OH", "length_ang": 1.789, "bond_order": 0.79, "charge": -0.85, "hydrogen_bonds_accepted": 1}, {"atoms": "Ge2–Cl5", "group": "Cl", "length_ang": 2.216, "bond_order": 0.81, "charge": -0.4, "hydrogen_bonds_accepted": 0}, {"atoms": "Ge2–H10", "group": "H", "length_ang": 1.528, "bond_order": 0.92, "charge": -0.08}, {"atoms": "Ge2–H11", "group": "H", "length_ang": 1.526, "bond_order": 0.93, "charge": -0.07}], "imaginary_modes_counted_as_real_per_cm": ["3i"]}], "barrier": {"at_25_C_kJ_per_mol": {"ωB97M-V": 57.3, "PBE0-D3(BJ)": 55.8, "r²SCAN-D4": 58.8, "LC-ωPBE-D3(BJ)": 56.1, "ωB97M-V in C-PCM": 67.5}, "range_over_the_methods_kJ_per_mol": 11.7, "that_range_as_percent_of_ωB97M-V's_barrier": 20, "by_ωB97M-V_it_runs": "from the separate reactants to saddle 1", "its_parts_by_ωB97M-V_kJ_per_mol": {"energy_in_a_vacuum": -31.4, "the_continuum": 32.0, "zero_point_energy": 5.7, "thermal_enthalpy": 1.8, "minus_T_times_entropy": 49.2}, "the_same_rise_by_the_structures'_B3LYP-D4_kJ_per_mol": 66.8}, "rates": [{"celsius": 25, "barrier_by_ωB97M-V_kJ_per_mol": 57.3, "log10_of_the_rate_per_second_with_1_mol_per_L_of_etchant_with_its_parts_together": {"ωB97M-V": 2.8, "PBE0-D3(BJ)": 3.0, "r²SCAN-D4": 2.5, "LC-ωPBE-D3(BJ)": 3.0, "ωB97M-V in C-PCM": 1.0}}, {"celsius": 80, "barrier_by_ωB97M-V_kJ_per_mol": 67.2, "log10_of_the_rate_per_second_with_1_mol_per_L_of_etchant_with_its_parts_together": {"ωB97M-V": 2.9, "PBE0-D3(BJ)": 3.2, "r²SCAN-D4": 2.7, "LC-ωPBE-D3(BJ)": 3.1, "ωB97M-V in C-PCM": 1.4}}], "another_path": {"mechanism": "direct: no adduct of the new group was found to lie on the path", "points": ["the reactants' complex", {"point": "saddle 2", "what": "Between the two ends of its descents, Ge2–Cl5 forms and Ge2–Se3 breaks.", "unstable_mode_per_cm": "28i", "that_mode_mostly_changes": ["Ge2–Se3"], "free_energy_at_25_C_kJ_per_mol": {"ωB97M-V": 57.5, "PBE0-D3(BJ)": 56.2, "r²SCAN-D4": 59.4, "LC-ωPBE-D3(BJ)": 57.6, "ωB97M-V in C-PCM": 67.4}, "energy_without_thermal_terms_by_ωB97M-V_kJ_per_mol": -1.4, "centre": "Ge2", "centre's_charge": 0.97, "centre's_neighbours": [{"atoms": "Ge2–Se3", "group": "Se(Ge), which leaves", "length_ang": 3.356, "bond_order": 0.15, "charge": -0.83}, {"atoms": "Ge2–O1", "group": "OH", "length_ang": 1.829, "bond_order": 0.69, "charge": -0.82, "hydrogen_bonds_accepted": 1, "angle_from_the_leaving_atom": 73}, {"atoms": "Ge2–Cl5", "group": "Cl", "length_ang": 2.229, "bond_order": 0.79, "charge": -0.41, "hydrogen_bonds_accepted": 0, "angle_from_the_leaving_atom": 170}, {"atoms": "Ge2–H10", "group": "H", "length_ang": 1.523, "bond_order": 0.92, "charge": -0.07, "angle_from_the_leaving_atom": 81}, {"atoms": "Ge2–H11", "group": "H", "length_ang": 1.522, "bond_order": 0.91, "charge": -0.09, "angle_from_the_leaving_atom": 79}]}, "the products' complex"], "barrier_at_25_C_kJ_per_mol": {"ωB97M-V": 57.5, "PBE0-D3(BJ)": 56.2, "r²SCAN-D4": 59.4, "LC-ωPBE-D3(BJ)": 57.6, "ωB97M-V in C-PCM": 67.4}}, "net_reaction": {"about": "That bond's reaction with the neutral reagent, between separate molecules in the continuum with no explicit water, each at 1 mol/L but for water, which is pure. Against eight measured equilibria, ωB97M-V's net reactions are 28 kJ/mol (109%) too favourable for the four in which HF replaces a borate's OH, and 6 (47%) off on average for the rest.", "smiles": "Cl + [OH][GeH2][Se][GeH3] >> [GeH3][SeH] + [OH][GeH2][Cl]", "free_energy_at_25_C_kJ_per_mol": {"ωB97M-V": -24.9, "PBE0-D3(BJ)": -19.9, "r²SCAN-D4": -23.2, "LC-ωPBE-D3(BJ)": -20.8, "CCSD(T)": -19.8, "ωB97M-V in C-PCM": -19.6}, "energy_without_thermal_terms_by_ωB97M-V_kJ_per_mol": -17.4}, "starts_in_the_search": 10227, "doubts": ["Some of these results are doubtful; see the notes after them."], "series": ["GeH₂(OH) bound to a chalcogen, in which what changes is the group that leaves", "GeH₂(OH)–SeGeH₃ with each etchant"], "structures_ang": {"the separate cluster": ["O 1.783 1.287 0.735", "Ge 0.086 1.585 0.146", "Se -1.373 -0.110 0.942", "Ge -0.635 -1.873 -0.509", "H 1.839 1.343 1.703", "H 0.239 1.525 -1.377", "H -0.419 2.917 0.719", "H -1.624 -3.022 -0.267", "H 0.798 -2.283 -0.131", "H -0.694 -1.369 -1.960"], "the reactants' complex": ["O -0.823 1.643 0.073", "Ge 0.811 2.457 0.007", "Se 2.493 0.907 -0.640", "Ge 2.219 -0.657 1.164", "Cl -1.692 0.484 2.776", "O 0.595 -1.303 -2.402", "O -1.535 -0.378 -1.283", "O -2.208 -1.792 0.751", "H -1.054 1.319 0.988", "H 1.072 2.995 1.419", "H 0.700 3.497 -1.111", "H 2.193 0.125 2.485", "H 0.913 -1.435 0.948", "H 3.446 -1.575 1.064", "H -1.825 -1.009 -0.525", "H 0.613 -1.162 -3.362", "H 1.261 -0.680 -2.037", "H -0.720 -0.780 -1.751", "H -1.216 0.482 -0.799", "H -2.092 -1.117 1.471", "H -3.151 -2.022 0.765"], "held point 1": ["O 0.045 -0.718 -1.425", "Ge 0.527 -1.830 -0.029", "Se -0.690 -1.192 1.910", "Ge -2.867 -1.182 0.891", "Cl 2.227 -4.335 2.295", "O -0.427 2.141 1.287", "O 0.364 1.782 -1.126", "O 2.906 2.270 -1.246", "H -0.833 -0.923 -1.786", "H 2.006 -1.505 0.164", "H 0.155 -3.239 -0.498", "H -3.009 -2.456 0.043", "H -3.000 0.079 0.023", "H -3.850 -1.161 2.069", "H 0.044 1.983 -0.171", "H -1.317 2.528 1.335", "H -0.538 1.210 1.586", "H 3.249 2.186 -2.151", "H 0.225 0.766 -1.270", "H 3.418 1.629 -0.726", "H 1.364 1.966 -1.174"], "intermediate 1": ["O 0.104 -0.956 -1.236", "Ge 0.691 -1.961 0.285", "Se -1.091 -1.627 1.849", "Ge -2.828 -0.763 0.437", "Cl 1.838 -3.336 2.428", "O 0.033 1.626 1.708", "O 0.145 1.488 -0.887", "O 2.499 2.323 -1.670", "H -0.668 -1.323 -1.697", "H 1.927 -1.096 0.508", "H 0.745 -3.343 -0.363", "H -2.939 -1.630 -0.828", "H -2.549 0.702 0.069", "H -4.098 -0.878 1.297", "H 0.095 1.604 0.122", "H -0.655 2.228 2.034", "H -0.289 0.728 1.939", "H 2.686 2.061 -2.586", "H 0.086 0.432 -1.073", "H 3.211 1.918 -1.148", "H 1.057 1.804 -1.188"], "saddle 1": ["O 2.074 -1.405 -0.234", "Ge 0.577 -2.046 0.567", "Se 1.454 1.435 1.530", "Ge -0.676 1.268 2.511", "Cl 0.525 -4.079 -0.287", "O 0.159 1.545 -1.385", "O 1.403 -0.296 -2.623", "O -2.307 0.886 -1.004", "H 2.258 -0.544 0.201", "H 0.778 -2.202 2.072", "H -0.673 -1.343 0.046", "H -0.641 1.753 3.980", "H -1.707 2.138 1.752", "H -1.205 -0.186 2.509", "H 0.631 0.800 -1.935", "H -0.817 1.269 -1.245", "H 0.594 1.542 -0.461", "H 1.703 -0.821 -1.835", "H 0.813 -0.886 -3.119", "H -2.378 -0.077 -0.898", "H -2.565 1.248 -0.139"], "the products' complex": ["O 0.230 -1.687 1.324", "Ge -1.094 -1.143 2.396", "Se 0.055 2.946 0.889", "Ge -0.786 2.229 -1.242", "Cl -2.690 -0.343 1.083", "O -0.108 -2.333 -1.326", "O 2.070 0.150 0.666", "O 1.974 -0.639 -1.983", "H 0.906 -0.973 1.138", "H -0.646 0.026 3.272", "H -1.690 -2.388 3.046", "H 0.084 2.981 -2.260", "H -2.263 2.637 -1.357", "H -0.619 0.711 -1.373", "H -0.914 2.144 1.655", "H -0.957 -1.975 -1.627", "H -0.086 -2.150 -0.355", "H 2.094 -0.045 -0.303", "H 1.607 1.010 0.736", "H 1.201 -1.241 -1.847", "H 1.632 0.082 -2.533"], "saddle 2": ["O 2.162 0.354 0.104", "Ge 1.814 -1.292 0.819", "Se -0.129 0.902 2.455", "Ge -2.000 -0.343 1.771", "Cl 3.145 -2.474 -0.522", "O -0.801 -1.180 -2.252", "O 0.613 0.947 -1.870", "O -0.798 2.525 -0.437", "H 1.734 0.994 0.712", "H 2.414 -1.441 2.211", "H 0.423 -1.808 0.479", "H -3.307 0.238 2.362", "H -2.147 -0.337 0.229", "H -1.890 -1.819 2.221", "H -1.324 -1.310 -1.442", "H 0.013 1.618 -1.363", "H -0.222 -1.959 -2.300", "H 1.309 0.676 -1.172", "H 0.051 0.110 -2.045", "H -0.449 3.431 -0.428", "H -0.610 2.167 0.468"]}, "notes_on_the_results": {"doubts": ["For saddle 2: the surface is so flat that the vibrations don't confirm it as a saddle."]}, "run_times": ["search by a learned potential (OrbMol-v2) plus a model of solvation, 2 runs (11 to 21 atoms): 124 to 1,115 s each on 16 vCPUs (AMD EPYC).", "convergence of saddles, with the descents to their ends, by B3LYP-D4 in C-PCM water, in PySCF, 3 runs (21 atoms): 728 to 1,089 s each on 8 vCPUs (AMD EPYC, Intel Xeon).", "relaxation of the lowest candidates by B3LYP-D4 in C-PCM water, in PySCF, 4 runs (21 atoms): 243 to 432 s each on 8 vCPUs (AMD EPYC, Intel Xeon).", "vibrations by B3LYP-D4 in C-PCM water, in PySCF, 7 runs (21 atoms): 621 to 906 s each on 16 vCPUs (AMD EPYC, Intel Xeon).", "def2-TZVPD single points in PySCF, in four functionals in SMD water, and in ωB97M-V also in C-PCM and a vacuum, 12 runs (2 to 21 atoms): 9 to 1,090 s each on 4 vCPUs (AMD EPYC).", "search by a learned potential (OrbMol-v2) plus a model of solvation, 4 runs (2 to 10 atoms): 9 to 190 s each on 4 vCPUs (AMD EPYC, Intel Xeon).", "relaxation of the lowest candidates by B3LYP-D4 in C-PCM water, in PySCF, 5 runs (2 to 11 atoms): 14 to 324 s each on 4 vCPUs (AMD EPYC, Intel Xeon).", "vibrations by B3LYP-D4 in C-PCM water, in PySCF, 5 runs (2 to 11 atoms): 7 to 227 s each on 4 vCPUs (AMD EPYC)."]}